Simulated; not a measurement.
{"formula": "Ca2Ag4GaAl3", "space_group": "P-4m2", "property": "electric field gradients and quadrupole couplings", "method": {"name": "r²SCAN", "program": "dft", "known_error": "In our tests on 74 crystals, 83 quadrupole couplings of various elements lay typically 10% from the measured ones, and within 25% four times in five, though small ones can be far off."}, "notes": ["The gradients are for atoms at rest. Vzz is the tensor's principal value of largest size. A coupling is the size of eQVzz/h, for the isotope's tabulated quadrupole moment Q (Stone, IAEA, INDC(NDS)-0833, 2021). A site's number counts its element's sites in the structure's order."], "values": {"sites": {"Ca": {"Vzz_1e21_V_per_m2": 1.05, "asymmetry": 0.28, "isotope": "43Ca", "quadrupole_coupling_size_MHz": 1.04, "highest_NQR_line_MHz": 0.22}, "Ag1": {"Vzz_1e21_V_per_m2": null}, "Ag2": {"Vzz_1e21_V_per_m2": null}, "Ag3": {"Vzz_1e21_V_per_m2": 0.66, "asymmetry": 0.79}, "Ga": {"Vzz_1e21_V_per_m2": -2.03, "asymmetry": 0.0, "isotope": "69Ga", "quadrupole_coupling_size_MHz": 8.4, "highest_NQR_line_MHz": 4.2}, "Al1": {"Vzz_1e21_V_per_m2": -1.22, "asymmetry": 0.0, "Vzz_axis": "along c", "isotope": "27Al", "quadrupole_coupling_size_MHz": 4.34, "highest_NQR_line_MHz": 1.3}, "Al2": {"Vzz_1e21_V_per_m2": -0.43, "asymmetry": 0.08, "Vzz_axis": "along c (towards a neighbouring Ag)", "isotope": "27Al", "quadrupole_coupling_size_MHz": 1.53, "highest_NQR_line_MHz": 0.458}}}, "structure": {"cell": {"a": 4.326, "c": 11.011}, "sites": [["Ca", "2g", 0, 0.5, 0.2534], ["Ag", "1a", 0, 0, 0], ["Ag", "1b", 0.5, 0.5, 0], ["Ag", "2g", 0, 0.5, 0.6374], ["Ga", "1c", 0.5, 0.5, 0.5], ["Al", "1d", 0, 0, 0.5], ["Al", "2g", 0, 0.5, 0.8683]], "relaxed_in": "r²SCAN", "starting_structure": "a calculated one from the Alexandria database"}, "ground_state": {"method": "r²SCAN", "program": "dft", "energy_above_hull_meV_per_atom": 86, "magnetic_order": "none"}, "notes_on_the_results": {"notes": ["In 10²¹ V/m², Vzz comes out as +0.54 (asymmetry 0.00) at Ag1 and +0.36 (asymmetry 0.00) at Ag2. That isn't given as a value, since it changes much with the k-points.", "By Löwdin's projections, Al1's p orbital along the axis of Vzz holds 0.93 electrons, and the two across it 0.72 each on average; Al2's p orbital along the axis of Vzz holds 0.86 electrons, and the two across it 0.88 each on average. These counts move charge from anions to cations, so they compare only between sites with like neighbours, and to about 0.03 electron. In our tests such counts followed large changes of a gradient, but not always those of about 10%.", "At Ca, Ag3 and Ga, a coarser mesh of k-points may change the gradient by up to a quarter, or by 0.04 × 10²¹ V/m² where it is small."]}, "run_times": {"this_property": ["r²SCAN single point with electric field gradients, 2 runs (10 atoms): 12 s (968 k-points) and 19 s (1,960 k-points) on 16 vCPUs (AMD EPYC).", "r²SCAN single point (10 atoms, 384 k-points): 29 s on 4 vCPUs (AMD EPYC).", "Together these used 10 vCPU-minutes."]}}